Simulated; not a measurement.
{"formula": "ZnIn2Se3S", "space_group": "P1", "property": "infrared spectrum", "method": {"name": "r²SCAN+rVV10, from the harmonic vibrations at Γ and the Born charges, with the response to a field in r²SCAN", "program": "dft", "known_error": "In our tests of r²SCAN on 200 measured infrared and Raman lines of 41 crystals, half of the frequencies were within 1.6% and nine in ten within 7%, soft ones worst, but no intensity was compared with a measurement."}, "notes": ["By symmetry, the optical modes are 18A, seen in both Raman and infrared spectra.", "Only a few kinds of bond are examined in naming a mode's motion, so it may also stretch others.", "The lines are at their harmonic, transverse frequencies. Stability away from Γ wasn't calculated. Intensities are areas, averaged over directions and for a mole of the formula as it's written. A relative one has the largest as 100. Only the main shares of the kinetic energy are given.", "The remaining notes are on the crystal's structure and ground state.", "The gap in r²SCAN+rVV10 is typically 20 to 30% too narrow, by our tests."], "caution": "Some of these results are doubtful; see the notes after them.", "values": {"infrared_active_lines": 18, "strongest_line_cm-1": 306, "its_intensity_km_per_mol": 266, "total_intensity_km_per_mol": 1483, "highest_polar_longitudinal_frequency_cm-1": 327, "lines": [{"frequency_cm-1": 69, "symmetry": "A", "relative_intensity": 2, "raman_active": true, "kinetic_energy": "In 48%, Se 38%"}, {"frequency_cm-1": 71, "symmetry": "A", "relative_intensity": 2, "raman_active": true, "kinetic_energy": "In 53%, Se 33%"}, {"frequency_cm-1": 79, "symmetry": "A", "relative_intensity": 2, "raman_active": true, "kinetic_energy": "In 38%, Zn 31%, Se 27%"}, {"frequency_cm-1": 87, "symmetry": "A", "relative_intensity": 0, "raman_active": true, "kinetic_energy": "Se 48%, In 28%, Zn 24%"}, {"frequency_cm-1": 94, "symmetry": "A", "relative_intensity": 2, "raman_active": true, "kinetic_energy": "Se 34%, In 31%, Zn 27%"}, {"frequency_cm-1": 107, "symmetry": "A", "relative_intensity": 19, "raman_active": true, "kinetic_energy": "In 49%, Se 37%"}, {"frequency_cm-1": 152, "symmetry": "A", "relative_intensity": 2, "raman_active": true, "kinetic_energy": "Se 65%, S 19%"}, {"frequency_cm-1": 186, "symmetry": "A", "relative_intensity": 48, "raman_active": true, "kinetic_energy": "Zn 55%, Se 39%", "motion": "stretches Zn–Se"}, {"frequency_cm-1": 188, "symmetry": "A", "relative_intensity": 29, "raman_active": true, "kinetic_energy": "Se 82%"}, {"frequency_cm-1": 198, "symmetry": "A", "relative_intensity": 20, "raman_active": true, "kinetic_energy": "Se 57%, In 26%, Zn 15%"}, {"frequency_cm-1": 201, "symmetry": "A", "relative_intensity": 45, "raman_active": true, "kinetic_energy": "Se 73%, In 24%"}, {"frequency_cm-1": 205, "symmetry": "A", "relative_intensity": 48, "raman_active": true, "kinetic_energy": "Se 48%, In 29%, Zn 23%"}, {"frequency_cm-1": 206, "symmetry": "A", "relative_intensity": 65, "raman_active": true, "kinetic_energy": "Se 64%, In 22%"}, {"frequency_cm-1": 212, "symmetry": "A", "relative_intensity": 80, "raman_active": true, "kinetic_energy": "Se 58%, In 40%"}, {"frequency_cm-1": 218, "symmetry": "A", "relative_intensity": 2, "raman_active": true, "kinetic_energy": "Se 65%, In 32%"}, {"frequency_cm-1": 238, "symmetry": "A", "relative_intensity": 15, "raman_active": true, "kinetic_energy": "S 54%, Zn 22%, In 19%"}, {"frequency_cm-1": 298, "symmetry": "A", "relative_intensity": 76, "raman_active": true, "kinetic_energy": "S 84%", "motion": "stretches Zn–S"}, {"frequency_cm-1": 306, "symmetry": "A", "relative_intensity": 100, "raman_active": true, "kinetic_energy": "S 88%"}]}, "structure": {"cell": {"a": 5.64, "b": 5.649, "c": 6.952, "alpha": 66.15, "beta": 66.18, "gamma": 89.61}, "sites": [["Zn", "1a", 0, 0, 0], ["In", "1a", 0.5071, 0.4895, 0.0034], ["In", "1a", 0.756, 0.2444, 0.5091], ["Se", "1a", 0.1366, 0.0735, 0.2685], ["Se", "1a", 0.3513, 0.8616, 0.7384], ["Se", "1a", 0.6067, 0.6475, 0.2692], ["S", "1a", 0.9011, 0.3707, 0.7541]], "relaxed_in": "r²SCAN+rVV10", "starting_structure": "a calculated one from the Open Quantum Materials Database"}, "ground_state": {"method": "r²SCAN+rVV10", "program": "dft", "energy_above_hull_meV_per_atom": 10, "magnetic_order": "none"}, "notes_on_the_results": {"notes": ["The second strongest line, at 212 cm⁻¹, is 80% as strong as the strongest, so a small error could make them change places.", "The Born charges, as means over directions and each element's atoms, are 2.05 for Zn, 2.82 for In, −1.84 for Se and −2.17 for S. A line's dipole needn't follow from the mean Born charges, since their principal values run from −2.36 to −0.98 for Se and from −2.70 to −1.33 for S."]}, "run_times": {"this_property": ["r²SCAN+rVV10 finite-difference Γ-point phonons with their ground state (7 atoms, 96 k-points): 2.3 min on 16 vCPUs (AMD EPYC).", "r²SCAN DFPT permittivity and Born charges with their ground state (7 atoms, 96 k-points, 294-point k-mesh for the density and further k-points of its own for the field's response): 84 s on 16 vCPUs (AMD EPYC).", "Together these used 59 vCPU-minutes."]}}